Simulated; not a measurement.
{"formula": "Rb3LiNp3Se8", "space_group": "R-3m", "property": "electric field gradients and quadrupole couplings", "method": {"name": "r²SCAN+rVV10", "program": "dft", "known_error": "In our tests on 74 crystals, none a known magnet or with a U, 83 quadrupole couplings lay typically 10% from the measured ones, but small ones can be far off, and in four salts with nearly degenerate d orbitals Fe's Mössbauer splittings were mostly 1.6 to 3 times too large."}, "notes": ["The gradients are for atoms at rest. Vzz is the tensor's principal value of largest size. A coupling is the size of eQVzz/h, for the isotope's tabulated quadrupole moment Q (Stone, IAEA, INDC(NDS)-0833, 2021). A site's number counts its element's sites in the structure's order.", "Spin–orbit coupling is left out, which can move the gradients at and beside Np. In our tests it moved some heavy elements' by next to nothing, and Bi's in Bi₂Se₃ by over half.", "The gradients are those of the magnetic state, whose order, uneven filling of the orbitals or slight distortion can give a site a gradient or an asymmetry that the structure's symmetry forbids. Where it makes a site's atoms differ, the largest is given. An NQR line leaves out the hyperfine field of that order, which would split it.", "The remaining notes are on the crystal's structure and ground state.", "A partly filled 5f shell has several states in r²SCAN, and a calculation can end in one that is up to 0.1 eV per atom above the lowest, with another gap and another ranking of the magnetic orders.", "The ground state's moments on neptunium are the spins alone, without the orbital moments that spin–orbit coupling brings. The real moments on neptunium, and their order, may be quite different, or they may vanish.", "r²SCAN puts the filled 5f levels of neptunium too high and the empty ones too low, so the real gap may be much wider than r²SCAN's.", "r²SCAN+rVV10 can choose the wrong magnetic order, or give one to a crystal that really has none."], "values": {"sites": {"Rb": {"Vzz_1e21_V_per_m2": -4.61, "asymmetry": 0.61, "isotope": "87Rb", "quadrupole_coupling_size_MHz": 14.9, "highest_NQR_line_MHz": 7.9}, "Li": {"Vzz_1e21_V_per_m2": 0.026, "asymmetry": 0.01, "Vzz_axis": "along c", "isotope": "7Li", "quadrupole_coupling_size_MHz": 0.025, "highest_NQR_line_MHz": 0.013}, "Np": {"Vzz_1e21_V_per_m2": null}, "Se1": {"Vzz_1e21_V_per_m2": -0.79, "asymmetry": 0.2}, "Se2": {"Vzz_1e21_V_per_m2": -2.24, "asymmetry": 0.12}}}, "structure": {"cell": {"a": 8.35, "c": 23.711}, "sites": [["Rb", "9d", 0.5, 0, 0.5], ["Li", "3a", 0, 0, 0], ["Np", "9e", 0.5, 0, 0], ["Se", "6c", 0, 0, 0.266], ["Se", "18h", 0.1609, 0.8391, 0.6033]], "relaxed_in": "r²SCAN+rVV10", "starting_structure": "a calculated one from the Alexandria database"}, "ground_state": {"method": "r²SCAN+rVV10", "program": "dft", "energy_above_hull_meV_per_atom": 54, "magnetic_order": "antiferromagnetic"}, "notes_on_the_results": {"notes": ["In 10²¹ V/m², Vzz comes out as +14.3 (asymmetry 0.11) at Np. That isn't given as a value, since the f shell may be partly filled, and this calculation can't be relied on for which of its orbitals are filled."]}, "run_times": {"this_property": ["r²SCAN+rVV10 single point with electric field gradients (30 atoms, 48 k-points, spin-polarised): 3.0 min on 16 vCPUs (AMD EPYC)."]}}